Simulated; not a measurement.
{"formula": "Sc4Nb2Al3C3", "space_group": "C2/c", "property": "electric field gradients and quadrupole couplings", "method": {"name": "r²SCAN", "program": "dft", "known_error": "In our tests on 74 crystals, 83 quadrupole couplings of various elements lay typically 10% from the measured ones, and within 25% four times in five, though small ones can be far off."}, "notes": ["The gradients are for atoms at rest. Vzz is the tensor's principal value of largest size. A coupling is the size of eQVzz/h, for the isotope's tabulated quadrupole moment Q (Stone, IAEA, INDC(NDS)-0833, 2021). A site's number counts its element's sites in the structure's order."], "caution": "Some of these results are doubtful; see the notes after them.", "structure": {"cell": {"a": 9.756, "b": 5.641, "c": 14.67, "beta": 103.27}, "sites": [["Sc", "8f", 0.1141, 0.0746, 0.0903], ["Sc", "8f", 0.2146, 0.0887, 0.4097], ["Nb", "8f", 0.0611, 0.4126, 0.9229], ["Al", "4e", 0, 0.867, 0.25], ["Al", "8f", 0.1413, 0.4429, 0.2487], ["C", "4c", 0.25, 0.25, 0], ["C", "8f", 0.0787, 0.2637, 0.4999]], "relaxed_in": "r²SCAN", "starting_structure": "a calculated one from the Open Quantum Materials Database"}, "values": {"sites": {"Sc1": {"Vzz_1e21_V_per_m2": 1.55, "asymmetry": 0.63, "isotope": "45Sc", "quadrupole_coupling_size_MHz": 8.22, "highest_NQR_line_MHz": 1.69}, "Sc2": {"Vzz_1e21_V_per_m2": 1.49, "asymmetry": 0.63, "isotope": "45Sc", "quadrupole_coupling_size_MHz": 7.95, "highest_NQR_line_MHz": 1.63}, "Nb": {"Vzz_1e21_V_per_m2": 3.51, "asymmetry": 0.67, "isotope": "93Nb", "quadrupole_coupling_size_MHz": 27.1, "highest_NQR_line_MHz": 4.35}, "Al1": {"Vzz_1e21_V_per_m2": -5.08, "asymmetry": 0.5, "Vzz_axis": "at 90° to its shortest bond (to Al)", "isotope": "27Al", "quadrupole_coupling_size_MHz": 18.0, "highest_NQR_line_MHz": 5.17}, "Al2": {"Vzz_1e21_V_per_m2": -4.99, "asymmetry": 0.51, "Vzz_axis": "at 89° to its shortest bond (to Al)", "isotope": "27Al", "quadrupole_coupling_size_MHz": 17.7, "highest_NQR_line_MHz": 5.07}, "C1": {"Vzz_1e21_V_per_m2": -1.11, "asymmetry": 0.3}, "C2": {"Vzz_1e21_V_per_m2": 0.74, "asymmetry": 0.37}}}, "ground_state": {"method": "r²SCAN", "program": "dft", "energy_above_hull_meV_per_atom": 72, "magnetic_order": "none"}, "notes_on_the_results": {"notes": ["By Löwdin's projections, Al1's p orbital along the axis of Vzz holds 1.07 electrons, and the two across it 0.67 each on average; Al2's p orbital along the axis of Vzz holds 1.07 electrons, and the two across it 0.67 each on average. These counts move charge from anions to cations, so they compare only between sites with like neighbours, and to about 0.03 electron. In our tests such counts followed large changes of a gradient, but not always those of about 10%.", "At Sc1, Sc2, Nb, C1 and C2, a coarser mesh of k-points may change the gradient by up to a quarter, or by 0.04 × 10²¹ V/m² where it is small."]}, "run_times": {"this_property": ["r²SCAN single point with electric field gradients, 2 runs (24 atoms): 15 s (243 k-points) and 23 s (540 k-points) on 16 vCPUs (AMD EPYC).", "r²SCAN single point (24 atoms, 243 k-points): 39 s on 16 vCPUs (Intel Xeon).", "Together these used 21 vCPU-minutes."]}}